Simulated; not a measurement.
{"material": "amorphous Mo₅₂Ta₂₆Ti₂₂", "nominal_atomic_percent": {"Mo": 52.0, "Ta": 26.0, "Ti": 22.0}, "how_its_cells_were_made": "The learned potential PET-MAD-S 1.6 cooled 6 melts of about 100 atoms (starting temperature 2300 to 2600 K) at 18 to 190 K/ps, with its pressure corrected to DFT's, to 45% of their starting temperature, and then to 300 K in a few ps. VASP, in r²SCAN at one k-point, without spin, then relaxed each glass's atoms and volume at 0 K. So fast a quench leaves more disorder than a real glass has, and the composition may really crystallise or unmix.", "cell": "Number 1 of 3. One cell's values scatter about the glass's.", "atoms_in_the_cell": {"Mo": 52, "Ta": 26, "Ti": 22}, "structure": {"method": "A learned potential's quench, relaxed in r²SCAN by VASP.", "cubic_cell_side_angstrom": 11.907, "positions_angstrom": {"Mo": [[5.53, 4.63, 6.72], [0.93, 11.79, 1.42], [3.89, 3.96, 8.89], [1.49, 8.58, 7.48], [5.29, 11.37, 7.77], [3.74, 6.51, 7.38], [3.07, 1.33, 0.66], [10.0, 6.1, 11.55], [7.79, 9.74, 8.78], [0.54, 10.21, 9.37], [10.16, 9.18, 10.72], [5.86, 9.66, 1.36], [5.62, 8.23, 8.33], [6.54, 3.34, 9.56], [2.11, 1.59, 3.43], [10.08, 8.69, 3.48], [2.94, 11.01, 11.1], [5.23, 10.35, 3.94], [8.31, 10.99, 11.46], [8.04, 0.14, 7.02], [7.52, 11.28, 2.22], [2.02, 10.43, 4.98], [0.87, 3.53, 8.31], [4.43, 5.81, 1.1], [8.79, 4.23, 10.21], [11.24, 7.57, 1.21], [2.34, 3.81, 11.21], [5.47, 0.1, 0.26], [9.85, 0.89, 1.4], [5.19, 2.97, 4.68], [11.83, 8.69, 5.4], [3.85, 8.23, 3.23], [10.35, 0.92, 6.1], [1.76, 5.83, 9.0], [11.89, 10.86, 6.86], [8.44, 7.44, 9.84], [6.2, 7.17, 2.36], [11.44, 11.64, 11.21], [11.8, 4.91, 1.5], [4.32, 6.0, 10.41], [5.46, 7.47, 5.33], [11.86, 1.21, 8.25], [9.06, 11.78, 4.09], [9.78, 6.8, 5.48], [11.85, 7.42, 9.91], [5.41, 10.44, 10.26], [3.2, 2.01, 7.49], [7.62, 8.51, 3.99], [7.98, 2.16, 3.07], [8.25, 4.73, 7.13], [9.54, 4.39, 3.99], [1.1, 4.03, 3.9]], "Ta": [[4.28, 5.46, 3.98], [0.47, 6.16, 6.7], [10.45, 10.29, 1.5], [7.78, 7.4, 6.94], [10.4, 5.52, 8.41], [2.61, 4.22, 6.09], [7.44, 2.03, 0.43], [6.13, 7.93, 11.12], [10.47, 8.46, 7.94], [7.14, 5.42, 0.01], [3.29, 10.9, 2.34], [1.54, 1.39, 10.25], [6.06, 2.05, 7.27], [1.79, 6.43, 11.6], [3.1, 8.56, 9.61], [1.05, 9.29, 11.89], [6.36, 4.13, 2.34], [3.89, 9.3, 6.41], [0.97, 8.95, 2.83], [2.54, 11.38, 7.92], [8.92, 6.22, 2.41], [3.91, 0.43, 5.32], [5.19, 1.35, 2.53], [4.95, 3.22, 11.8], [0.47, 2.43, 1.07], [7.3, 0.8, 9.72]], "Ti": [[1.11, 1.46, 5.73], [4.42, 1.17, 9.74], [9.98, 1.78, 10.73], [6.45, 5.8, 9.01], [2.27, 7.21, 5.05], [11.13, 3.79, 6.1], [6.62, 0.52, 4.84], [6.66, 9.87, 6.06], [9.4, 9.91, 5.99], [3.65, 8.47, 0.55], [11.61, 6.29, 3.87], [9.82, 11.43, 8.84], [7.17, 5.56, 4.67], [9.56, 3.62, 1.12], [10.96, 2.23, 3.56], [9.37, 2.52, 8.17], [3.2, 3.66, 2.12], [11.69, 11.34, 3.98], [8.31, 2.67, 5.51], [11.73, 4.15, 10.66], [2.04, 6.39, 2.34], [8.38, 8.4, 0.85]]}}, "density": {"method": "The volume that VASP's r²SCAN gave after the learned potential's quench.", "known_error": "Against 31 measured amorphous metals it was 3% high on average, and its root-mean-square error in a change was 9%.", "g_per_cm3": 10.6}, "resistivity": {"method": "Calculated by the Kubo–Greenwood formula, in r²SCAN without spin, by our plane-wave PAW DFT code, at 500 eV on a shifted 3×3×3 mesh. The formula's delta function is broadened to a half-width of 0.1 eV at 1/e of its height. The conductivity is averaged over the axes. The structure is VASP's relaxed one, with no thermal motion, so the temperature enters only by the Fermi function. Spin–orbit coupling, localisation beyond the cell, and a real sample's impurities, voids and surfaces are left out.", "known_error": "It narrowly missed our bar on 93 measured amorphous metals with under 40% of Mn, Fe and Co. It was about 10% low on average, and the root-mean-square error of the logarithm was 26% (32% among films), against 53% for one constant. By a split made afterwards, the 71 that are based on transition metals give 21% against 28%, with 83% of clearly different pairs in the right order, where our bar is 85%. All ten that measure over 300 µΩ cm came out at 0.4 to 0.7 of that. Only one of the 93 held nitrogen, and none was a boride or phosphide of an early transition metal.", "at_300_k_microohm_cm": 128.0, "at_other_broadenings_microohm_cm": {"0.05 eV": 131.0, "0.2 eV": 121.0, "0.4 eV": 115.0}, "notes_on_the_results": {"cautions": ["Among the checked alloys that were calculated at 100 to 200 µΩ cm, one constant did as well as this method (22%), so a small difference from another such alloy may not be real."]}}, "density_of_states": {"method": "Our sums over the same levels, in r²SCAN without spin, by our plane-wave PAW DFT code, each broadened by exp(−x²/s²) with s = 0.15 eV, and counting both spins.", "known_error": "It wasn't checked against measurements. A measured Sommerfeld coefficient is larger than the bare one, by the electrons' coupling to vibrations and spins.", "at_the_fermi_level_per_ev_and_atom": 0.89}, "run_times": ["r²SCAN ground state and Kubo–Greenwood sums in our DFT code (100 atoms): 340 s on 16 vCPUs (AMD EPYC)."]}